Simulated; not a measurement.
{"formula": "BaMnC", "space_group": "P4/nmm", "property": "magnetic moments under pressure", "method": {"name": "r²SCAN+rVV10, from cells of slightly less and more volume with the shape and atoms relaxed, at 0 K", "program": "dft", "known_error": "In our tests of r²SCAN on three strongly magnetic metals, the net moment's fall with pressure was within 12% of the measured one in two of them, but three times too small in YFe₂, and in 29 crystals whose d ln m/d ln V was 1 or more, another meta-GGA found no magnetic order in half, and typically differed by a factor of two in the rest."}, "notes": ["Its molecules, chains or layers are only weakly bound to one another, so the modulus, and any slope per GPa, is rough.", "The remaining notes are on the crystal's structure and ground state.", "r²SCAN+rVV10 can give a metal moments that are too large, or that the real one lacks, and can choose the wrong order."], "structure": {"origin_choice": 2, "cell": {"a": 3.54, "c": 9.76}, "sites": [["Ba", "2c", 0.25, 0.25, 0.2893], ["Mn", "2a", 0.75, 0.25, 0], ["C", "2c", 0.25, 0.25, 0.9028]], "relaxed_in": "r²SCAN+rVV10", "starting_structure": "a guess, made by putting other elements into a known structure and scaling its cell"}, "values": {"log_moment_slope_with_log_volume": 0.27, "hydrostatic_bulk_modulus_GPa": 53.2}, "ground_state": {"method": "r²SCAN+rVV10", "program": "dft", "energy_above_hull_meV_per_atom": 50, "magnetic_order": "antiferromagnetic"}, "notes_on_the_results": {"notes": ["With 2% less and more volume (steps of 0.02 in ln V), and the shape and atoms relaxed, in the same magnetic order, the pressure changes by +1.12 and −1.00 GPa, which is a bulk modulus of 53.2 GPa. Each 1% of volume changes a by 0.20% and c by 0.59%.", "The integral of the spin density's size, which is 1.00 μB per atom, changes by −0.56% when squeezed and by +0.54% when stretched, so d ln m/d ln V is 0.27."]}, "run_times": {"this_property": ["r²SCAN+rVV10 relaxation in a fixed cell, 5 runs (12 atoms, 392 k-points, spin-polarised): from 14 s (1 step) to 46 s (2 steps) on 16 vCPUs, summing to 1.9 min."]}}